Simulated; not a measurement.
{"formula": "Rb2(N3)I", "space_group": "P4/mbm", "property": "lattice thermal conductivity", "of": {"temperature_K": 300}, "method": {"name": "the phonons' Boltzmann equation with three-phonon, four-phonon and isotope scattering, and wave-like tunnelling between branches, on forces from r²SCAN+rVV10", "program": "The DFT code, phono3py 4.13 and FourPhonon 1.3, with our own scripts for the force constants", "known_error": "In our tests near 300 K, some in PBEsol, crystals that were too anharmonic for this method or had imaginary modes came out at 0.3 to 4 times the measured value."}, "notes": ["The crystal is taken as perfectly ordered, and any mixing of its elements on one kind of site, as in a solid solution, would usually lower the conductivity, and greatly if their masses differ widely.", "Wavevectors q are in the reciprocal axes of the conventional cell.", "The values leave out spin–orbit coupling.", "The remaining notes are on the crystal's structure and ground state.", "r²SCAN makes azides too stable beside N₂. So an azide can seem stable though the real one would release energy by giving off N₂.", "The gap in r²SCAN+rVV10 is typically 20 to 30% too narrow, by our tests.", "With spin–orbit coupling a gap in r²SCAN+rVV10 is usually too narrow, so it needn't be nearer the real one than the gap without."], "caution": "Some of these results are doubtful; see the notes after them.", "structure": {"cell": {"a": 6.218, "c": 7.924}, "sites": [["Rb", "4e", 0, 0, 0.2631], ["N", "2c", 0, 0.5, 0.5], ["N", "4h", 0.1339, 0.6339, 0.5], ["I", "2d", 0, 0.5, 0]], "relaxed_in": "r²SCAN+rVV10", "starting_structure": "a calculated one from the Materials Project"}, "values": {"conductivity_W_per_m_K": null}, "ground_state": {"method": "r²SCAN+rVV10", "program": "dft", "energy_above_hull_meV_per_atom": 0, "magnetic_order": "none"}, "notes_on_the_results": {"notes": ["The conductivity isn't settled, since the calculation gives its phonons a mean width of 12.9% of their frequencies, which is too wide for the method, whose limit is 8%. That width may be the method's error, since the crystal has stiff bonds, with phonons up to 2123 cm⁻¹, and where such bonds swing, as in a molecular ion, this method can overstate four-phonon scattering. Without four-phonon scattering, whose calculated rates are unsure once they are so high, the mean width would be 4.6%. The fitted force constants give no imaginary phonon.", "The solution itself came to 1.01 W/(m K), as a mean over directions. That and the figures below may be far off, and count as no values. In our tests, crystals that were too anharmonic mostly came out at 0.4 to 0.9 times their measured conductivities, but CuI at 4 times. The force constants were fitted to the forces in 76 randomly displaced supercells, with Born charges found by perturbation theory with r²SCAN.", "By direction, the solution came to 1.13 W/(m K) in the plane of a and b, and 0.78 along c.", "The heat capacity is 1.32 MJ/(m³ K). In displacements as large as classical thermal motion's, the cubic forces are 21% of the harmonic ones. The strongest bonds set that figure, which says little of a loosely held atom. Over all the modes, most of which carry little heat, the phonons' widths are on average 12.9% of their frequencies, and would be 4.6% without four-phonon scattering. Four-phonon collisions make 24% of the scattering of those that carry the heat.", "Half of the heat is carried by phonons below 37 cm⁻¹, and nine tenths below 72, in a spectrum that reaches 2123 and whose widest gap runs from 1366 to 2100. Half is carried by free paths of over 9.1 nm, in modes that hold 1.5% of the heat capacity. Half is carried by phonons that are faster than 1.6 km/s, and half by those that live longer than 5.1 ps. These medians follow whichever modes still carry the heat, so more scattering can raise them.", "By frequency, in steps of 10 cm⁻¹ from zero, the shares of the heat are 6, 21, 13, 15, 14, 11, 7, 5 and 3%, with 4% above 90. By branch, counted from the lowest at each wavevector, the first 6 carry 16, 27, 27, 4, 4 and 2%, and the other 30 together 20%.", "These are the 8 modes with the largest shares of the heat on this mesh of 847 wavevectors, each with its number of equivalent wavevectors, its frequency, speed and lifetime, and their joint share: branch 2 at q = (1/11, 0, 0), ×4, 10 cm⁻¹, 1.9 km/s, 110 ps, 5.6%; branch 3 at q = (0, 0, 1/7), ×2, 17 cm⁻¹, 2.9 km/s, 70 ps, 5.2%; branch 3 at q = (1/11, 0, 0), ×4, 15 cm⁻¹, 3.1 km/s, 29 ps, 3.9%; branch 2 at q = (1/11, 1/11, 1/7), ×8, 16 cm⁻¹, 1.7 km/s, 47 ps, 3.4%; branch 1 at q = (1/11, 0, 1/7), ×8, 14 cm⁻¹, 1.7 km/s, 37 ps, 3.0%; branch 3 at q = (1/11, 1/11, 0), ×4, 22 cm⁻¹, 3.1 km/s, 20 ps, 2.5%; branch 3 at q = (2/11, 1/11, 0), ×8, 34 cm⁻¹, 2.9 km/s, 9.0 ps, 1.5%; branch 3 at q = (2/11, 1/11, 1/7), ×16, 37 cm⁻¹, 2.7 km/s, 5.1 ps, 1.5%. The modes nearest Γ also stand for the longer waves that the mesh misses, so their shares, and those of the lowest frequencies, depend on the mesh. The four-phonon rates are sampled at random, so the lifetime and share of a mode that is scattered mostly that way can be far off.", "It would be 31% higher without four-phonon scattering, the same with one isotope of each element, and the same by relaxation times, which treat every collision as resisting the flow. Tunnelling between modes gives 25% of it, or 0.25 W/(m K), which is left out of the shares of the heat above. Our own correction for the longest sound waves, which phono3py's mesh samples poorly, gives 9% of the conductivity. In grains of 100 nm, whose walls scatter every phonon, it is 0.85 W/(m K), or 84% as much. That includes 0.25 W/(m K) of tunnelling, which was calculated again with the walls' scattering added to the modes' widths. Of the heat in those grains, tunnelling aside, half is carried below 43 cm⁻¹ and nine tenths below 76, and the lowest three branches carry 62%. With tunnelling, the conductivity within such a grain is 0.98 W/(m K) along a, 0.98 along b and 0.61 along c. Tunnelling isn't calculated again for the mean values without four-phonon scattering and with one isotope of each element, but is held at 0.25 W/(m K).", "By the fitted force constants, the lowest optical mode at Γ is 53 cm⁻¹, moving the atoms mostly along c, with 98% of its kinetic energy on I; and the lowest mode of the waves that double the cell, at Z, is 33 cm⁻¹, moving the atoms mostly perpendicular to c, with 64% of its kinetic energy on I and 36% on Rb. Under 40 cm⁻¹ the fit can be off by tens of cm⁻¹, and can hide a weak instability. A mode can be low because its atoms are heavy, so these shares needn't show which atom is held most loosely.", "At 300 K its phonons are strongly damped. Heat then also shifts their frequencies, which is left out, and can change the value by a third or more. The widths and the four-phonon share may be too high, and the conductivity too low, since the crystal has stiff bonds, with phonons up to 2123 cm⁻¹, and where such bonds swing, as in a molecular ion, this method can overstate four-phonon scattering.", "A separate calculation of its harmonic spectrum, by frozen waves, found no imaginary mode at its own wavevectors."]}, "run_times": {"this_property": ["Drawing of randomly displaced supercells: 1 s on 4 vCPUs (Intel Xeon).", "r²SCAN+rVV10 single point, 60 runs: from 7 s (60 atoms, 2 k-points) to 20 s (60 atoms, 2×2×2 k-mesh) on 16 vCPUs (AMD EPYC), summing to 11 min.", "r²SCAN+rVV10 single point, 20 runs: from 12 s to 21 s (both of those: 36 atoms, 4 k-points) on 4 vCPUs (AMD EPYC), summing to 5.1 min.", "r²SCAN DFPT permittivity and Born charges with their ground state (12 atoms, 36 k-points, further k-points of its own for the field's response): 12 s on 16 vCPUs (AMD EPYC).", "phono3py and FourPhonon, phonon Boltzmann transport with three-phonon scattering and randomly sampled four-phonon processes, after a fit of force constants to given forces (12 atoms, 847 three-phonon q-points): 3.5 min on 16 vCPUs (Intel Xeon).", "Together these used 4.2 vCPU-hours."]}}